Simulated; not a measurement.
{"formula": "Y3Ge5", "space_group": "Fdd2", "property": "orbital make-up of the electronic states", "method": {"name": "r²SCAN, with Löwdin's projections of the states", "program": "our DFT code", "known_error": "In our tests on 61 crystals, our DFT code and VASP agreed within 0.05 eV on a centre and 1 point on a share nine times in ten, but another choice of orbitals often changes a share by 10 to 60% of itself, and typically moves a centre by 0.1 eV, or by 0.3 for an early metal's d and 0.7 for a metal's p."}, "notes": ["Our DFT code projects the states on free atoms' orbitals, made orthogonal by Löwdin's method, and our own script averages over energy, so counts and shares are approximate.", "A shell's centre is the mean energy of the middle 80% of its filled states, over all its element's atoms, and its marks are the means around their 10% and 90% points. Its count includes its share of the bonds, so a formally empty shell has one too.", "Energies are from the Fermi level, and states are counted down to −17 eV. A shell may have gaps between its marks, so its centre is a mean and needn't be a level. Weight in a distant band can pull a mark far out, and the centre too.", "Densities of states are of both spins, and are converged to about 5%, except beside narrow peaks and in dips. Those at the Fermi level are averaged over about 0.1 eV, so beside a steep edge they take in its tail.", "The rest of the states lies in shells that aren't named, such as most elements' outer s, or in no orbital, as between the atoms. Most metals' empty p shells aren't projected on, so their neighbours' counts and shares take in part of that weight.", "The d shell of Y is wide enough to take in part of the neighbours' states, so its weight in the filled states and at the Fermi level can be too high."], "caution": "The crystal's structure or ground state is in some doubt; see the notes after the results.", "values": {"filled_shells": {"Y 4d": {"electrons_per_atom": 2.2, "centre_eV": -2.61, "lower_mark_eV": -8.5, "upper_mark_eV": -0.5}, "Ge 4s": {"electrons_per_atom": 1.4, "centre_eV": -8.76, "lower_mark_eV": -11.3, "upper_mark_eV": -3.8}, "Ge 4p": {"electrons_per_atom": 2.8, "centre_eV": -3.16, "lower_mark_eV": -7.6, "upper_mark_eV": -1.1}}, "states_at_the_fermi_level_per_eV_per_atom": 0.35, "mean_states_per_eV_per_atom_in_ranges_from_the_fermi_level": {"−1.5 to 0 eV": 0.41, "−0.3 to 0 eV": 0.32, "0 to 0.3 eV": 0.33, "0 to 1.5 eV": 0.36}, "shares_at_the_fermi_level_percent": {"Y 4d": 53, "Ge 4p": 35, "Ge 4s": 7, "the rest": 4}, "states_at_the_fermi_level_per_eV_per_atom_of_its_element": {"Y 4d": 0.5, "Ge 4s": 0.042, "Ge 4p": 0.2}}, "structure": {"cell": {"a": 5.77, "b": 17.347, "c": 13.751}, "sites": [["Y", "8a", 0, 0, 0], ["Y", "16b", 0.0112, 0.1675, 0.5075], ["Ge", "8a", 0, 0, 0.444], ["Ge", "16b", -0.0025, 0.1627, 0.0864], ["Ge", "16b", 0.0569, 0.1845, 0.9057]], "relaxed_in": "r²SCAN", "starting_structure": "a calculated one from the Materials Project"}, "ground_state": {"method": "r²SCAN", "program": "our DFT code", "energy_above_hull_meV_per_atom": 0, "magnetic_order": "none"}, "notes_on_the_results": {"notes": ["Within 1.5 eV of the Fermi level the density of states, per eV and atom and averaged over about 0.1 eV, is highest (0.67) at the lower end of that range. Within 1.5 eV of the Fermi level it is lowest (0.26) at −0.30 eV.", "The remaining notes are on the crystal's structure and ground state.", "Learned potentials relaxed some other structures of this formula and put them higher, and DFT didn't calculate them, so one may still be lower."]}, "run_times": {"this_property": ["Our DFT code, r²SCAN single point with density of states (16 atoms, 7×7×7 k-mesh, 13×13×13 k-mesh for the density of states): 3.9 min on 16 vCPUs (Intel Xeon)."]}}